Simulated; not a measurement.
{"material": "amorphous SiO₂/largely crystalline HfO₂ with an oxide layer of 75% Gd and 25% Ra", "family": "dipole layers between amorphous silica and largely crystalline hafnia", "design": {"dopant": "Gd", "codopant": "Ra", "share": 25}, "added_cations_1e14_per_cm2": {"Gd": 5.44, "Ra": 1.81}, "method": "Learned potentials made this structure. NEP89 quenched the two films, and PET-MAD relaxed them, and then, with every mass set to 25 u, melted the middle of the stack at 5000 K, held it at 3200 K for 4.5 ps, cooled it to 1400 K in 9 ps and then to 100 K, and relaxed it. r²SCAN in VASP at 420 eV (PAW, Γ point, dipole correction) then relaxed it for up to 12 steps, towards 0.12 eV/Å. Atoms tagged 0 stayed where the potentials put them, and those tagged 2 moved as one body. A threshold shift is the vacuum step of a blank, which is the same stack with a layer of HfO₂, less this stack's. The learned potential is poor for open 4f shells, so it melted Y in place of Gd, and only the DFT relaxation tells the two apart. There Gd is trivalent, with its 4f electrons held in the core, so their levels are left out of the gap. Our DFT code has no PAW file of Eu, Gd or Yb with 4f in the core, so VASP calculated these cells. The undoped ones are our DFT code's.", "check_against_measurements": "This method missed its check: for six elements, differences between mean shifts were 0.32 V off, where 0.25 was allowed and predicting no change gives 0.44. That supports a large change's direction, and not its size. The other quantities are unchecked. Measured with Gd alone, in other stacks: about −0.35 V from a cap of unknown dose, though +0.11 V without the gate's silicon overlayer (Caraveo-Frescas et al., Applied Physics Letters, 2012). No measured shift was compared for Ra.", "limits": "There is no silicon channel, gate metal or fixed charge, and the layer was put at the interface by hand. The potentials have no explicit long-range electrostatics. PET-MAD's energies favour large dipoles more than r²SCAN's do, so it probably exaggerates differences between layers. The slab's free faces can set its gap. The melt's height is fixed by an assumed volume for each oxide, which the added thickness mostly repeats.", "note": "This is one small glass. Its step scatters from glass to glass by 0.6 to 1.2 V, depending on the layer, so only the mean of many is a prediction. A state's shares are of its weight inside VASP's PAW spheres, and another division would give other shares.", "zero_of_the_shifts": "The blank only adds HfO₂ to HfO₂, which should shift nothing, yet its vacuum step lies 0.26 ± 0.05 V from that of the stack with no layer, for an unknown cause. So the zero of these shifts is unsure by about that much, and those from the blank were mostly more negative than the measured ones.", "threshold_shift_of_all_cells_V": {"mean": -0.665, "standard_error": 0.073, "cells": 128, "mean_from_the_stack_with_no_layer": -0.4}, "r2SCAN": {"vacuum_step_hafnia_less_silica_eV": -1.333, "slab_gap_eV": 4.054, "highest_filled_state_shares": {"O": 0.9, "Si": 0.0, "Hf": 0.03, "Gd": 0.06, "Ra": 0.0}, "lowest_empty_state_shares": {"O": 0.14, "Si": 0.0, "Hf": 0.86, "Gd": 0.0, "Ra": 0.0}, "threshold_shift_V": -0.363, "largest_force_left_eV_per_angstrom": 0.068, "dopants": {"Gd": {"effective_coordination_number": 5.68, "oxygen_bond_angstrom": 2.309, "share_of_its_oxygens_on_Si": 0.58, "share_of_its_oxygens_on_Hf": 0.54}, "Ra": {"effective_coordination_number": 6.7, "oxygen_bond_angstrom": 2.854, "share_of_its_oxygens_on_Si": 0.12, "share_of_its_oxygens_on_Hf": 1.0}}, "Si_O_Si_bridges": 41, "oxygens_on_one_Si": 14, "O_O_bonds": 0}, "structure_from_the_learned_potentials": {"cell_angstrom": [10.5, 10.5, 29.0], "elements": "O O O O O Si Si O O O O O O O Si O O Si O O O Si Si Si Si O O Si O O O Si O Si O O O O O O O Si O O O Si O Si O O Si Si O O Si O Si O O Si Si O O O Si O Si O O Si O Si O O O O Hf Hf O Hf Hf O O O O O O O O Hf O O Hf Hf O Hf O Hf Hf O O O Hf O Hf Hf O Hf O Hf O O O O Hf O Hf Hf O Hf O Hf O Hf O O O O O O O O O O O O O O O Hf Hf Hf O O O O Gd O Gd O Gd O Gd O O O O O Gd Ra Gd O Ra", "tags": "0001000011000001111000010111010011111001001001101011111011010011100111102112122122111112222121222111112112221121221212221112111222121122212121121111111111111111111", "positions_angstrom": [[8.595, 2.858, 5.065], [7.49, 2.323, 7.375], [4.572, 2.184, 7.659], [2.804, 8.718, 13.193], [8.938, 7.068, 8.316], [7.246, 3.088, 5.966], [4.482, 1.883, 6.07], [7.182, 4.684, 6.248], [3.058, 6.178, 12.201], [2.7, 1.127, 9.169], [0.291, 10.341, 7.729], [3.583, 8.041, 5.613], [9.866, 8.601, 6.023], [5.073, 6.066, 6.177], [10.054, 2.414, 5.667], [5.024, 1.699, 12.725], [0.746, 5.667, 8.944], [4.278, 1.592, 9.112], [4.813, 0.056, 9.397], [5.875, 2.416, 5.386], [7.478, 7.368, 6.214], [3.532, 6.531, 6.217], [8.811, 2.454, 8.297], [3.567, 7.269, 13.263], [6.568, 6.095, 6.751], [8.78, 3.489, 9.526], [2.609, 9.269, 10.473], [1.956, 3.349, 13.701], [2.935, 6.519, 7.737], [3.172, 4.907, 9.96], [10.207, 0.818, 5.329], [3.209, 9.513, 6.2], [2.443, 3.568, 12.166], [6.476, 8.178, 12.103], [0.854, 0.167, 15.928], [1.548, 1.814, 14.024], [8.868, 1.117, 9.195], [2.65, 5.409, 5.403], [6.499, 6.269, 8.372], [4.853, 2.602, 10.194], [4.184, 0.282, 5.825], [2.167, 3.931, 5.944], [0.189, 7.353, 10.745], [8.343, 9.506, 7.842], [10.048, 2.59, 7.277], [7.164, 6.185, 9.83], [4.873, 4.268, 12.09], [9.527, 10.202, 8.739], [6.692, 4.81, 10.536], [0.786, 3.398, 5.241], [3.4, 4.729, 11.57], [7.561, 9.194, 14.406], [9.6, 9.589, 10.203], [3.649, 0.021, 15.298], [10.048, 6.557, 9.555], [2.064, 4.099, 7.578], [3.223, 10.032, 9.25], [7.611, 8.002, 13.271], [1.741, 9.798, 5.605], [8.075, 4.002, 10.913], [8.673, 8.107, 7.047], [3.147, 9.31, 7.803], [8.737, 5.79, 10.238], [5.086, 7.725, 12.817], [9.585, 4.078, 13.77], [3.262, 2.797, 5.539], [2.335, 5.307, 8.649], [6.746, 7.471, 10.698], [7.159, 2.625, 11.478], [5.476, 2.8, 11.674], [6.399, 9.78, 11.922], [0.245, 10.005, 6.139], [3.851, 2.621, 23.869], [3.819, 0.863, 17.87], [5.1, 2.383, 20.206], [1.41, 2.62, 23.929], [9.898, 0.789, 19.623], [2.559, 4.37, 23.504], [9.059, 7.87, 21.915], [9.263, 6.722, 16.12], [10.47, 6.119, 22.405], [9.1, 9.625, 23.865], [10.445, 2.701, 20.293], [2.684, 3.042, 19.699], [7.716, 6.332, 19.807], [4.882, 10.059, 20.159], [7.902, 9.736, 19.619], [9.099, 2.624, 23.867], [6.658, 2.622, 23.922], [2.558, 0.87, 23.503], [6.339, 0.872, 22.104], [6.069, 9.546, 14.985], [7.805, 4.372, 23.496], [0.968, 4.1, 19.07], [1.409, 9.618, 23.928], [10.472, 2.622, 22.399], [9.062, 0.878, 21.911], [7.997, 9.546, 17.56], [3.24, 1.128, 19.788], [9.465, 4.315, 18.43], [2.95, 3.685, 14.952], [9.301, 2.599, 14.405], [2.558, 7.869, 23.505], [8.983, 5.224, 14.769], [10.313, 0.611, 14.19], [5.22, 6.122, 22.395], [6.335, 4.372, 22.105], [7.806, 7.871, 23.497], [7.644, 5.907, 16.964], [6.447, 0.775, 19.689], [3.811, 0.872, 21.917], [6.457, 4.26, 18.973], [6.659, 6.122, 23.92], [3.852, 9.624, 23.874], [6.25, 6.359, 18.302], [3.81, 7.876, 21.918], [9.206, 7.672, 19.885], [7.808, 0.872, 23.494], [1.087, 0.871, 22.113], [10.474, 9.62, 22.398], [1.407, 3.546, 17.241], [8.223, 4.195, 19.925], [1.411, 0.654, 19.225], [5.221, 2.622, 22.396], [3.348, 8.516, 17.146], [0.677, 4.355, 13.793], [10.271, 0.669, 12.191], [1.085, 4.372, 22.118], [1.411, 6.119, 23.935], [3.854, 6.122, 23.871], [10.393, 9.401, 20.315], [6.659, 9.623, 23.923], [4.978, 6.136, 20.184], [9.294, 7.966, 17.919], [9.056, 4.378, 21.912], [3.807, 4.376, 21.915], [9.1, 6.121, 23.876], [6.199, 8.339, 17.683], [1.087, 7.866, 22.116], [4.77, 9.806, 16.833], [5.22, 9.623, 22.399], [4.311, 4.387, 19.503], [7.952, 2.147, 19.754], [6.336, 7.873, 22.106], [9.247, 0.612, 17.749], [8.425, 8.581, 15.659], [1.841, 8.722, 15.366], [2.452, 5.447, 18.913], [2.662, 5.383, 16.385], [0.266, 9.156, 13.87], [8.283, 0.53, 11.505], [4.628, 5.263, 17.593], [4.57, 10.251, 13.31], [6.464, 0.497, 17.671], [8.256, 0.076, 13.922], [3.339, 6.81, 14.784], [8.987, 4.188, 12.248], [10.494, 6.196, 20.245], [2.305, 1.686, 16.26], [2.516, 7.958, 19.546], [0.82, 9.124, 11.683], [0.764, 6.785, 16.259], [7.889, 3.076, 16.614]]}, "structure_after_r2SCAN": {"cell_angstrom": [10.5, 10.5, 29.0], "elements": "O O O O O Si Si O O O O O O O Si O O Si O O O Si Si Si Si O O Si O O O Si O Si O O O O O O O Si O O O Si O Si O O Si Si O O Si O Si O O Si Si O O O Si O Si O O Si O Si O O O O Hf Hf O Hf Hf O O O O O O O O Hf O O Hf Hf O Hf O Hf Hf O O O Hf O Hf Hf O Hf O Hf O O O O Hf O Hf Hf O Hf O Hf O Hf O O O O O O O O O O O O O O O Hf Hf Hf O O O O Gd O Gd O Gd O Gd O O O O O Gd Ra Gd O Ra", "tags": "0001000011000001111000010111010011111001001001101011111011010011100111102112122122111112222121222111112112221121221212221112111222121122212121121111111111111111111", "positions_angstrom": [[8.595, 2.858, 5.065], [7.49, 2.323, 7.375], [4.572, 2.184, 7.659], [2.736, 8.689, 13.164], [8.938, 7.068, 8.316], [7.246, 3.088, 5.966], [4.482, 1.883, 6.07], [7.182, 4.684, 6.248], [3.001, 6.169, 12.142], [2.78, 1.088, 9.25], [0.291, 10.341, 7.729], [3.583, 8.041, 5.613], [9.866, 8.601, 6.023], [5.073, 6.066, 6.177], [10.054, 2.414, 5.667], [5.105, 1.763, 12.763], [0.744, 5.65, 8.939], [4.345, 1.579, 9.114], [4.924, 0.042, 9.301], [5.875, 2.416, 5.386], [7.478, 7.368, 6.214], [3.532, 6.531, 6.217], [8.811, 2.454, 8.297], [3.521, 7.256, 13.208], [6.568, 6.095, 6.751], [8.792, 3.505, 9.506], [2.811, 9.235, 10.528], [1.996, 3.308, 13.665], [2.935, 6.519, 7.737], [3.198, 4.876, 9.927], [10.207, 0.818, 5.329], [3.209, 9.513, 6.2], [2.464, 3.536, 12.122], [6.413, 8.19, 12.049], [0.785, 0.186, 15.866], [1.57, 1.769, 13.944], [8.869, 1.118, 9.177], [2.65, 5.409, 5.403], [6.499, 6.269, 8.372], [4.935, 2.574, 10.197], [4.184, 0.282, 5.825], [2.167, 3.931, 5.944], [0.222, 7.384, 10.69], [8.343, 9.506, 7.842], [10.048, 2.59, 7.277], [7.157, 6.194, 9.828], [4.876, 4.303, 12.069], [9.527, 10.202, 8.739], [6.714, 4.818, 10.541], [0.786, 3.398, 5.241], [3.394, 4.724, 11.541], [7.529, 9.202, 14.327], [9.588, 9.586, 10.195], [3.606, -0.022, 15.252], [10.052, 6.558, 9.541], [2.064, 4.099, 7.578], [3.336, 9.997, 9.26], [7.562, 8.005, 13.197], [1.741, 9.798, 5.605], [8.131, 4.043, 10.907], [8.673, 8.107, 7.047], [3.147, 9.31, 7.803], [8.738, 5.808, 10.245], [5.03, 7.714, 12.747], [9.632, 4.07, 13.747], [3.262, 2.797, 5.539], [2.335, 5.307, 8.649], [6.708, 7.49, 10.647], [7.204, 2.689, 11.507], [5.528, 2.847, 11.681], [6.338, 9.789, 11.876], [0.245, 10.005, 6.139], [3.78, 2.611, 23.716], [3.833, 0.858, 17.792], [5.037, 2.376, 20.084], [1.338, 2.61, 23.777], [9.834, 0.782, 19.474], [2.487, 4.36, 23.351], [8.988, 7.859, 21.762], [9.184, 6.704, 16.047], [10.399, 6.109, 22.252], [9.028, 9.615, 23.712], [10.391, 2.684, 20.154], [2.629, 3.021, 19.551], [7.655, 6.32, 19.662], [4.844, 10.053, 20.036], [7.844, 9.744, 19.489], [9.028, 2.614, 23.715], [6.586, 2.612, 23.769], [2.486, 0.86, 23.35], [6.267, 0.862, 21.951], [6.042, 9.566, 14.908], [7.733, 4.361, 23.344], [0.897, 4.101, 18.958], [1.338, 9.608, 23.775], [10.401, 2.611, 22.246], [8.99, 0.868, 21.759], [7.938, 9.542, 17.445], [3.186, 1.122, 19.668], [9.403, 4.329, 18.3], [3.004, 3.623, 14.902], [9.318, 2.588, 14.35], [2.487, 7.858, 23.352], [8.982, 5.216, 14.699], [10.291, 0.65, 14.13], [5.149, 6.112, 22.242], [6.263, 4.362, 21.952], [7.734, 7.861, 23.344], [7.543, 5.904, 16.835], [6.402, 0.776, 19.556], [3.74, 0.862, 21.765], [6.393, 4.25, 18.838], [6.587, 6.112, 23.768], [3.78, 9.614, 23.722], [6.178, 6.348, 18.181], [3.738, 7.866, 21.765], [9.126, 7.668, 19.754], [7.736, 0.862, 23.342], [1.015, 0.861, 21.961], [10.402, 9.609, 22.246], [1.333, 3.553, 17.145], [8.156, 4.192, 19.77], [1.37, 0.648, 19.075], [5.149, 2.611, 22.243], [3.32, 8.493, 17.092], [0.732, 4.332, 13.805], [10.274, 0.733, 12.136], [1.013, 4.362, 21.965], [1.34, 6.109, 23.783], [3.783, 6.112, 23.719], [10.316, 9.399, 20.175], [6.588, 9.612, 23.77], [4.924, 6.12, 20.067], [9.216, 7.952, 17.806], [8.984, 4.368, 21.76], [3.736, 4.366, 21.762], [9.028, 6.111, 23.724], [6.169, 8.326, 17.567], [1.015, 7.856, 21.963], [4.731, 9.768, 16.772], [5.149, 9.613, 22.246], [4.237, 4.394, 19.378], [7.901, 2.138, 19.601], [6.265, 7.863, 21.953], [9.195, 0.584, 17.62], [8.386, 8.561, 15.564], [1.766, 8.711, 15.33], [2.394, 5.422, 18.805], [2.592, 5.377, 16.319], [0.208, 9.198, 13.789], [8.25, 0.552, 11.492], [4.574, 5.254, 17.489], [4.484, 10.282, 13.234], [6.428, 0.485, 17.555], [8.245, 0.077, 13.855], [3.322, 6.778, 14.718], [9.094, 4.203, 12.203], [10.416, 6.196, 20.118], [2.279, 1.674, 16.252], [2.392, 7.96, 19.475], [0.865, 9.174, 11.642], [0.678, 6.784, 16.163], [7.638, 3.098, 16.455]]}, "run_times": ["melt and quench of 2 cells with the learned potential PET-MAD, 64 runs (163 atoms): 2,218 to 5,334 s each on 4 vCPUs (AMD EPYC, Intel Xeon).", "r²SCAN relaxation in VASP, 128 runs (163 atoms): 1,166 to 4,806 s each on 16 vCPUs (AMD EPYC, Intel Xeon).", "HSE06 single point in VASP, 4 runs (163 atoms): 1,309 to 2,585 s each on 16 vCPUs (AMD EPYC, Intel Xeon)."]}